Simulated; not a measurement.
{"formula": "LaYPdAu", "space_group": "F-43m", "property": "Bader charges", "method": {"name": "r²SCAN, with Bader's analysis of the density", "program": "our DFT code", "known_error": "In our tests on over 100 crystals, our DFT code's and VASP's mean charges of an element differed by 0.01 e in the median, and by about 0.3 e at most, in perchlorates, where our DFT code's match a calculation with all the electrons."}, "notes": ["A Bader charge is not an oxidation state: in a salt it's usually smaller, and in an alloy it also counts how the atoms share the space.", "Our own script averages the atoms' charges, and gives any maximum of the density on a bond between two like atoms of a non-metal or metalloid to those atoms.", "Electrons between the atoms, as in an electride, count as an atom's unless the density has a maximum there.", "The values leave out spin–orbit coupling."], "values": {"mean_charges_e": {"La": 1.44, "Y": 1.68, "Pd": -1.49, "Au": -1.63}, "mean_basin_volumes_Å3": {"La": 21.6, "Y": 16.6, "Pd": 28.1, "Au": 30.2}}, "structure": {"cell": {"a": 7.283}, "sites": [["La", "4a", 0, 0, 0], ["Y", "4b", 0.5, 0.5, 0.5], ["Pd", "4c", 0.25, 0.25, 0.25], ["Au", "4d", 0.75, 0.75, 0.75]], "relaxed_in": "r²SCAN", "starting_structure": "a calculated one from the Alexandria database"}, "ground_state": {"method": "r²SCAN", "program": "our DFT code", "energy_above_hull_meV_per_atom": 102, "magnetic_order": "none"}, "run_times": {"this_property": ["Our DFT code, r²SCAN single point with Bader charges (4 atoms, 13×13×13 k-mesh): 10 s on 4 vCPUs (AMD EPYC)."]}}